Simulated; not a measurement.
{"title": "A matched pair for the selective deposition of HfO₂: HfCl₄, with BuPO₃H₂ as the inhibitor, on H-terminated Si and on SiO₂", "precursor": "HfCl₄ [hafnium tetrachloride]", "inhibitor": "BuPO₃H₂ [butylphosphonic acid]", "co-reactant": "H₂O [water]", "series": ["Selective deposition: HfCl₄ [hafnium tetrachloride], after BuPO₃H₂ [butylphosphonic acid], on two surfaces. The first is each member in turn, and the second is amorphous SiO₂ with 4.1 OH per nm²", "Selective deposition: HfCl₄ [hafnium tetrachloride], after each inhibitor, on two surfaces. The first is Si(100)-(2×1), with one H on each dimer atom, and the second is amorphous SiO₂ with 4.1 OH per nm²"], "method": "Plane-wave PAW DFT, on periodic slabs. Learned potentials quenched any glass and proposed the poses and paths, and r²SCAN+rVV10 refined the lowest, so it gives the structures, bond lengths and charges. The other functionals' energies are single points on those structures, with hybrids only where the slab has a gap. A lower pose or path may exist, and only a few sorts of first reaction were searched. On a layer those were up to three sorts at what is left of the surface, and one attack on the inhibitor.", "known_errors": "Such calculations failed our test of whether they predict a measured selectivity. A kinetic rule, which we fixed beforehand, turned their energies into a call of growth on one surface, on the other, or with no selectivity. It was right for 22 of 50 published cases (44%), where always saying “no selectivity” is right for 25. Of the 25 selective cases it got 6 and had 3 backwards, and it called 9 of the other 25 selective. Where all the functionals agreed it was right for 19 of 38. On 24 further cases it got 11, as does that same guess. This tests the slabs, the energies and that rule together, and says nothing of any one energy's accuracy. The simpler comparisons of rates that are given here weren't tested themselves, and neither they nor the methods' agreement should be read as a forecast of whether or where a film grows. Each surface is one small, ideal patch, which is taken to stay as it is. A rate is that of the most reactive site that was found, however scarce, so a face with few such sites can seem as reactive as one with many. Steps, grain boundaries, dirt, later reactions, the precursor's decomposition in the gas and the growth of nuclei are left out, so a ratio of first steps' rates isn't a film's selectivity. This method's transition states missed our check against measurements: r²SCAN+rVV10 put 18 of 19, mostly of small molecules on silicon and metals, lower against the gas than experiments do, and was off by 0.38 eV on average (76% of their mean size, or 3.7 decades in a rate at 250 °C), and rev-vdW-DF2 by 0.30 eV (59%). A second check judged r²SCAN+rVV10's mean errors by pass marks that we fixed beforehand. Its measurements are mostly of small molecules, and its desorptions mostly of weakly bound ones, near 200 K. The 55 free-energy barriers to desorption from metals were 22% off, mostly too high, which passes, but is no better than guessing one value for all (rev-vdW-DF2 was 30% off, mostly too low, and misses). Without Au and Ag r²SCAN+rVV10's error is 32%, which would miss. The 31 on bare oxides and graphite were 18% off, which passes (rev-vdW-DF2 was 29% off, and misses). The 20 prefactors of desorption were 1.5 decades off, mostly too high, which only just passes, but is no better than guessing one value for all. The 16 free-energy barriers to a first reaction on metals were 26% off, mostly too low, which misses (rev-vdW-DF2 was 26% off, mostly too low, and misses). The 14 free-energy barriers to a layer's decomposition on metals were 51% off, mostly too high, which misses, and is no better than guessing one value for all (rev-vdW-DF2 was 50% off, and misses). The worst was four times too high, in a perfect layer that left its fragments no free site, and 3 more layers gave no value. The 10 chances that a precursor reacts at a collision were 4.2 decades off, too high in 8, which misses, and is no better than guessing one value for all (rev-vdW-DF2 was 4.0 decades off, too high in 8, and misses). About half of those references are our estimates from the dose that saturates a face, whereas the calculation is for its best site. The 12 chances that H₂ or CH₄ reacts at a collision with a metal were 1.6 decades off, too high in 12, which passes (rev-vdW-DF2 was 1.0 decades off, too high in 10, and passes). The 43 full layers' densities were 27% off, which misses. On metals the outcome was right for 42 of 43 molecules that react on heating, and 18 of 27 that leave whole, which misses. Another 5 of its slowest cases hadn't ended. No rate was checked for a precursor of Mo, Ru or Hf, on a native oxide, or for any precursor on a layer. Our H-terminated Si(100) is taken to keep all its H, but a dimer's loss of H₂ costs only 2.2 eV on average in r²SCAN+rVV10. So a hot face has some bare dimers, whose reactions are left out, and can outweigh those that are given. The SiO₂ slab isn't in its lowest form. The values here count from the slab as it was prepared, unless they say otherwise.", "definitions": "Energies are electronic ones, in eV, with no zero-point term. A binding energy, a top and a reaction energy count from the surface and the molecule apart, and are negative where they lie lower. A reaction's top is its highest saddle, or what stands in for one, and its products may lie higher still. Its barrier is that top above the whole molecule's bound state, as it's given. No barrier was searched between that state and the gas or a path's start, so the desorption barrier is taken as the binding's size. A reaction's values are those of the site where its path was followed, and its product may lie lower at another. A table of the fastest reaction's rates takes each method's own fastest at each temperature. But on a layer each reaction's way in from the gas was followed too, and gives the top where it's the harder step. A layer's loss counts from the intact layer, with any co-reactant apart. It's that of one of the better-held molecules, so a weaker one may go sooner, and the last ones later. A method that has no value for it is given r²SCAN+rVV10's in the fates. Those and the uptakes are a freshly dosed layer's, before any co-reactant. A star marks what is bound to the surface, and ·H a molecule or ligand that has taken up a hydrogen.", "rates": {"about": "Rates are by transition-state theory, from each named method's energies on r²SCAN+rVV10's structures, with a value for each temperature. The spread is the range of the methods' logarithms. rev-vdW-DF2 and optB88-vdW are close kin, so their agreement shows little. Gases are ideal, with their translation, rigid rotation, symmetry number and spin. Calculated vibrations are r²SCAN+rVV10's harmonic ones, of the whole molecule and of the surface's light atoms that it engages. A small imaginary one counts as real, and any under 50 cm⁻¹ is raised to that. Vibrations from the clean face are r²SCAN+rVV10's harmonic ones for the same sort of state without the inhibitor, so they leave out any entropy that crowding takes. Estimated vibrations come from a rule of ours, which turns a gas's rigid motions into soft vibrations and is fitted to calculated ones, so their prefactors are only typical ones. On 919 calculated states, most of them outside that fit, it misses the free energy's thermal part by 12% on average (about 13-fold in a rate at 280 °C), and by far more with bulky ligands, so it's shifted to match a like calculated state where there is one. Every site is taken to cover 0.2 nm², to match the calculated one, to ignore its neighbours and to trap each molecule that strikes it while it's empty. Desorption follows from that by detailed balance. “At once” marks a constant over kT/h, about 10¹³ s⁻¹, where this theory fails and no spread is given. A reaction's rate is how fast an unreacted site is converted for good, if that were its only reaction. A product can fall back until its by-product leaves, or until a further step uses it up, which is assumed to take a second. Only the time that a site spends unreacted is counted, so a rate can exceed that step's. A layer's group that leaves as a molecule counts as lost only once it's in the gas. The rate includes the wait for a molecule, so it can't exceed the collisions, and methods that all reach that limit may still differ on the barrier. Tunnelling, other conformers and a weakly bound molecule's free gliding are left out, so the spread isn't the whole error. These are single steps on an ideal face, and not rates of growth.", "celsius": [150, 250, 350], "pressures_Pa": {"precursor": 10, "inhibitor": 100, "co-reactant": 100}}, "surfaces": {"H-terminated Si": {"is": "Si(100)-(2×1), with one H on each dimer atom", "note": "This is the flat monohydride, whereas a wafer that was last cleaned in HF is rougher and richer in H.", "slab's_band_edges_from_the_vacuum_eV": {"r²SCAN+rVV10": {"highest_filled": -5.24, "lowest_empty": -3.56}, "HSE06-D3(BJ)": {"highest_filled": -5.49, "lowest_empty": -3.37}}}, "SiO₂": {"is": "amorphous SiO₂ with 4.1 OH per nm²", "note": "This is one patch of 1.5 nm² of one glass, whose sites differ from each other and from other patches'. It has strained small rings, and hollows about 5 Å deep.", "slab's_band_edges_from_the_vacuum_eV": {"r²SCAN+rVV10": {"highest_filled": -8.15, "lowest_empty": -1.93}, "HSE06-D3(BJ)": {"highest_filled": -9.09, "lowest_empty": -1.75}}}}, "precursor_on_the_clean_surfaces": {"H-terminated Si": {"whole_molecule": {"held_by": "no bond or hydrogen bond, going by distances", "shortest_distances_Å": {"its Hf to the face's H": 2.32}, "binding_energy_eV": {"r²SCAN+rVV10": -0.46, "rev-vdW-DF2": -0.42, "optB88-vdW": -0.57, "HSE06-D3(BJ)": -0.69, "ωB97M-V": -0.58, "spread": "0.27 eV (59%)"}, "vibrations": "calculated", "desorption": {"log10_prefactor_per_second_at_250_C": 16.2, "log10_rate_constant_per_second": {"r²SCAN+rVV10": [12.1, 12.9, "at once"], "rev-vdW-DF2": [12.5, "at once", "at once"], "optB88-vdW": [10.7, 11.8, 12.5], "HSE06-D3(BJ)": [9.2, 10.6, 11.5], "ωB97M-V": [10.5, 11.6, 12.4], "spread": [3.3, null, null]}}}, "fastest_reaction_by_r²SCAN+rVV10_at_250_C": {"equation": "Si–H* + HfCl₄ → Si–Cl* + HfHCl₃", "sort": "a swap of its Cl for the hydrogen of the face's Si–H", "lengths_at_its_top_Å": {"Si–H, parting": 1.91, "Si–Cl, forming": 2.27, "Hf–H, forming": 1.89}, "reaction_energy_with_the_by_product_in_the_gas_eV": {"r²SCAN+rVV10": 1.2, "rev-vdW-DF2": 1.11, "optB88-vdW": 1.1, "HSE06-D3(BJ)": 1.09, "ωB97M-V": 1.08, "spread": "0.12 eV (10%)"}, "desorption_barrier_of_the_by_product_eV": {"r²SCAN+rVV10": 0.69, "rev-vdW-DF2": 0.59, "optB88-vdW": 0.7, "HSE06-D3(BJ)": 0.87, "ωB97M-V": 0.74, "spread": "0.28 eV (41%)"}, "vibrations": "calculated", "log10_prefactor_per_second_at_250_C": 12.0}, "other_reactions": [{"equation": "Si–H* + HfCl₄ → Si–HfCl₃* + HCl", "r²SCAN+rVV10": {"reaction_energy_with_the_by_product_in_the_gas_eV": 1.43}}]}, "SiO₂": {"cell": "1.45 nm², 101 atoms before the gas, 1×1 k-points and 540 eV", "whole_molecule": {"held_by": "2 bonds between its Hf and the face's O and 2 hydrogen bonds between its Cl and the face's H", "shortest_distances_Å": {"its Hf to the face's O": 2.32, "its Cl to the face's H": 2.36}, "its_most_stretched_bond": "Hf–Cl, by 6%", "bader_charge_of_the_bound_molecule_e": -0.04, "binding_energy_eV": {"r²SCAN+rVV10": -1.32, "rev-vdW-DF2": -1.03, "optB88-vdW": -1.28, "HSE06-D3(BJ)": -1.36, "ωB97M-V": -1.44, "spread": "0.41 eV (31%)"}, "vibrations": "calculated", "desorption": {"log10_prefactor_per_second_at_250_C": 17.4, "log10_rate_constant_per_second": {"r²SCAN+rVV10": [3.0, 5.7, 7.6], "rev-vdW-DF2": [6.4, 8.5, 9.9], "optB88-vdW": [3.5, 6.2, 8.0], "HSE06-D3(BJ)": [2.5, 5.4, 7.3], "ωB97M-V": [1.6, 4.6, 6.7], "spread": [4.8, 3.9, 3.2]}}}, "fastest_reaction_by_r²SCAN+rVV10_at_250_C": {"equation": "O–H* + HfCl₄ → O–HfCl₃* + HCl", "sort": "exchange of its Cl with the face's O–H", "lengths_at_its_top_Å": {"O–H, parting": 1.39, "H–Cl, forming": 1.43, "Hf–O, forming": 2.1}, "reaction_energy_with_the_by_product_in_the_gas_eV": {"r²SCAN+rVV10": -0.56, "rev-vdW-DF2": -0.43, "optB88-vdW": -0.59, "HSE06-D3(BJ)": -0.66, "ωB97M-V": -0.67, "spread": "0.24 eV (43%)"}, "desorption_barrier_of_the_by_product_eV": {"r²SCAN+rVV10": 0.5, "rev-vdW-DF2": 0.4, "optB88-vdW": 0.49, "HSE06-D3(BJ)": 0.43, "ωB97M-V": 0.49, "spread": "0.10 eV (20%)"}, "vibrations": "calculated", "log10_prefactor_per_second_at_250_C": 12.5}}}, "inhibitor_on_the_clean_surfaces": {"H-terminated Si": {"whole_molecule": {"held_by": "2 dihydrogen bonds between its H and the face's H", "shortest_distances_Å": {"its H to the face's H": 1.7}, "binding_energy_eV": {"r²SCAN+rVV10": -0.67, "rev-vdW-DF2": -0.65, "optB88-vdW": -0.83, "HSE06-D3(BJ)": -0.8, "ωB97M-V": -0.8, "spread": "0.18 eV (27%)"}, "vibrations": "calculated", "desorption": {"log10_rate_constant_per_second": {"r²SCAN+rVV10": [11.8, "at once", "at once"], "rev-vdW-DF2": [12.0, "at once", "at once"], "optB88-vdW": [9.8, 11.5, 12.6], "HSE06-D3(BJ)": [10.2, 11.8, 12.9], "ωB97M-V": [10.2, 11.8, 12.9], "spread": [2.2, null, null]}}}, "fastest_reaction_by_r²SCAN+rVV10_at_250_C": {"equation": "Si–H* + BuPO₃H₂ → Si–O₂P(OH)Bu* + H₂", "sort": "coupling of its O–H with the face's Si–H, which frees H₂", "lengths_at_its_top_Å": {"Si–H, parting": 1.73, "O–H, parting": 1.16, "H–H, forming": 1.07, "O–Si, forming": 1.77}, "reaction_energy_with_the_by_product_in_the_gas_eV": {"r²SCAN+rVV10": -1.0, "rev-vdW-DF2": -0.99, "optB88-vdW": -1.19, "HSE06-D3(BJ)": -1.0, "ωB97M-V": -1.03, "spread": "0.20 eV (20%)"}, "the_same_with_the_product_settled_to_a_lower_form_which_the_rates_do_not_use_eV": {"r²SCAN+rVV10": -1.17, "rev-vdW-DF2": -1.15, "optB88-vdW": -1.36, "HSE06-D3(BJ)": -1.19, "ωB97M-V": -1.26, "spread": "0.21 eV (18%)"}, "desorption_barrier_of_the_by_product_eV": {"r²SCAN+rVV10": 0.06, "rev-vdW-DF2": 0.07, "optB88-vdW": 0.08, "HSE06-D3(BJ)": 0.08, "ωB97M-V": 0.07, "spread": "0.02 eV"}, "vibrations": "calculated", "log10_prefactor_per_second_at_250_C": 11.7}, "other_reactions": [{"equation": "BuPO₃H₂ → O₂P(OH)Bu* + H*, by O–H scission, opening one of the face's Si–Si bonds", "doubts": ["Some of these results are doubtful; see the notes after them."], "r²SCAN+rVV10": {"reaction_energy_eV": -1.12}, "notes_on_the_results": {"doubts": ["Another proposed path, which might be lower, came to nothing in DFT."]}}]}, "SiO₂": {"cell": "1.45 nm², 101 atoms before the gas, 1×1 k-points and 540 eV", "whole_molecule": {"held_by": "2 hydrogen bonds between its O and the face's H and 2 hydrogen bonds between its H and the face's O", "shortest_distances_Å": {"its O to the face's H": 1.61, "its H to the face's O": 1.77}, "bader_charge_of_the_bound_molecule_e": 0.02, "binding_energy_eV": {"r²SCAN+rVV10": -1.62, "rev-vdW-DF2": -1.52, "optB88-vdW": -1.73, "HSE06-D3(BJ)": -1.7, "ωB97M-V": -1.57, "spread": "0.21 eV (13%)"}, "vibrations": "calculated", "desorption": {"log10_prefactor_per_second_at_250_C": 20.7, "log10_rate_constant_per_second": {"r²SCAN+rVV10": [2.3, 5.8, 8.2], "rev-vdW-DF2": [3.5, 6.8, 9.0], "optB88-vdW": [1.0, 4.8, 7.3], "HSE06-D3(BJ)": [1.3, 5.0, 7.5], "ωB97M-V": [2.9, 6.3, 8.6], "spread": [2.5, 2.0, 1.7]}}}, "fastest_reaction_by_r²SCAN+rVV10_at_250_C": {"equation": "OH* + BuPO₃H₂ → O₂P(OH)Bu* + H₂O", "sort": "condensation of its O–H with the face's O–H group", "lengths_at_its_top_Å": {"O–H, parting": 1.57, "Si–O, parting": 2.0, "H–O, forming": 1.0, "Si–O, forming": 1.71}, "reaction_energy_with_the_by_product_in_the_gas_eV": {"r²SCAN+rVV10": -0.85, "rev-vdW-DF2": -0.8, "optB88-vdW": -0.96, "HSE06-D3(BJ)": -0.97, "ωB97M-V": -0.88, "spread": "0.17 eV (20%)"}, "the_same_with_the_product_settled_to_a_lower_form_which_the_rates_do_not_use_eV": {"r²SCAN+rVV10": -1.06, "rev-vdW-DF2": -1.01, "optB88-vdW": -1.19, "HSE06-D3(BJ)": -1.18, "ωB97M-V": -1.04, "spread": "0.18 eV (17%)"}, "desorption_barrier_of_the_by_product_eV": {"r²SCAN+rVV10": 0.46, "rev-vdW-DF2": 0.36, "optB88-vdW": 0.41, "HSE06-D3(BJ)": 0.38, "ωB97M-V": 0.41, "spread": "0.10 eV (22%)"}, "vibrations": "calculated", "log10_prefactor_per_second_at_250_C": 12.1}, "other_reactions": [{"equation": "BuPO₃H₂ → O₂P(OH)Bu* + H*, by O–H scission, opening one of the face's Si–O bonds", "doubts": ["Some of these results are doubtful; see the notes after them."], "r²SCAN+rVV10": {"reaction_energy_eV": -1.45}, "notes_on_the_results": {"doubts": ["At 250 °C its product mostly falls back.", "Its top has no imaginary vibration among the atoms that were moved, so it's very flat, or needs more of the face to move.", "Its reaction energy is that of a lower form of the product, to which no way was calculated."]}}]}}, "inhibitor_layers": {"H-terminated Si": {"form": "a layer of PC₄H₁₀O₃ from BuPO₃H₂, held by O–Si bonds, in place of some of the face's H (BuPO₃H₂ + H* → PC₄H₁₀O₃* + H₂)", "molecules_in_the_cell": 6, "molecules_per_nm2": 5.1, "height_Å": 8.5, "bonds_to_the_face": {"O–Si": {"for_each_molecule": 1.0, "mean_Å": 1.68}}, "share_of_the_face_hidden_from_above": 1.0, "widest_opening_from_above_Å": 0.1, "widest_opening_with_one_missing_Å": 1.3, "energy_of_adding_the_first_eV": {"r²SCAN+rVV10": -1.17, "rev-vdW-DF2": -1.15, "optB88-vdW": -1.36, "HSE06-D3(BJ)": -1.19, "ωB97M-V": -1.27, "spread": "0.21 eV (18%)"}, "loss_by_H₂O": {"equation": "C₄H₁₀O₃P* + H₂O → BuPO₃H₂ + OH*", "vibrations": "calculated"}, "notes_on_the_results": {"doubts": ["By r²SCAN+rVV10 this form wouldn't be taken up in 100 s at 100 Pa and then stay for a second, between 100 and 300 °C, so the layer may not form."]}}, "SiO₂": {"form": "a layer of PC₄H₁₀O₃ from BuPO₃H₂, held by O–Si bonds, in place of some of the face's OH (BuPO₃H₂ + OH* → PC₄H₁₀O₃* + H₂O)", "molecules_in_the_cell": 5, "molecules_per_nm2": 3.4, "height_Å": 6.0, "bonds_to_the_face": {"O–Si": {"for_each_molecule": 1.0, "mean_Å": 1.62}}, "hydrogen_bonds": {"the face's O–H to its O": {"for_each_molecule": 0.2, "mean_Å": 1.59}, "its O–H to the face's O": {"for_each_molecule": 0.2, "mean_Å": 1.89}}, "share_of_the_face_hidden_from_above": 0.88, "widest_opening_from_above_Å": 2.2, "widest_opening_with_one_missing_Å": 2.9, "face's_protons_left_in_the_cell": {"O–H": 1}, "energy_of_adding_the_first_eV": {"r²SCAN+rVV10": -1.03, "rev-vdW-DF2": -1.0, "optB88-vdW": -1.17, "HSE06-D3(BJ)": -1.16, "ωB97M-V": -1.01, "spread": "0.17 eV (17%)"}, "loss_by_heat": {"equation": "C₄H₁₀O₃P* + H* → BuPO₃H₂", "doubts": ["Some of these results are doubtful; see the notes after them."], "note": "In r²SCAN+rVV10 its top is crossed far faster than this, and the rate is set by the escape of what leaves.", "reaction_energy_with_the_by_product_in_the_gas_eV": {"r²SCAN+rVV10": 3.76, "rev-vdW-DF2": 3.46, "optB88-vdW": 3.73, "HSE06-D3(BJ)": 3.72, "ωB97M-V": 3.72, "spread": "0.30 eV (8%)"}, "vibrations": "calculated", "notes_on_the_results": {"doubts": ["The layer is crowded, in that its weakest molecule gains 0.4 eV less than a lone one in r²SCAN+rVV10. Any one molecule's loss can relieve that, so a fast loss may only thin the layer.", "At the end of the path of C₄H₁₀O₃P* + H* → BuPO₃H₂, what should leave has given a proton away, and is still bonded to the face's Si. So that state isn't the equation's products, and no energy is given for those on the surface."]}}, "loss_by_H₂O": {"equation": "C₄H₁₀O₃P* + H₂O → BuPO₃H₂ + OH*", "doubts": ["Some of these results are doubtful; see the notes after them."], "vibrations": "calculated", "notes_on_the_results": {"doubts": ["One of its bonds parts where no saddle was located, so its saddle is that of another stage.", "The layer is crowded, in that its weakest molecule gains 0.4 eV less than a lone one in r²SCAN+rVV10. Any one molecule's loss can relieve that, so a fast loss may only thin the layer."]}}}}, "precursor_on_a_full_layer": {"H-terminated Si": {"note": "These take the layer as given, though r²SCAN+rVV10 doesn't show it to stay at 150 or 250 or 350 °C.", "not_searched": ["The clean face's reaction Si–H* + HfCl₄ → Si–HfCl₃* + HCl wasn't searched here."], "whole_molecule": {"held_by": "no bond or hydrogen bond, going by distances", "shortest_distances_Å": {"its Hf to an inhibitor's H": 3.24}, "height_of_its_Hf_above_the_undisturbed_layer's_highest_heavy_atom_Å": 2.2, "binding_energy_eV": {"r²SCAN+rVV10": -0.43, "rev-vdW-DF2": -0.37, "optB88-vdW": -0.57, "HSE06-D3(BJ)": -0.47, "ωB97M-V": -0.51, "spread": "0.20 eV (47%)"}, "vibrations": "estimated", "desorption": {"log10_prefactor_per_second_at_250_C": 16.5, "log10_rate_constant_per_second": {"r²SCAN+rVV10": [11.4, 12.4, 13.0], "rev-vdW-DF2": [12.1, 13.0, "at once"], "optB88-vdW": [9.7, 11.0, 11.9], "HSE06-D3(BJ)": [10.9, 12.0, 12.7], "ωB97M-V": [10.4, 11.6, 12.4], "spread": [2.4, 2.0, null]}}}}, "SiO₂": {"cell": "1.45 nm², with 181 atoms in the slab and its layer, 1×1 k-points and a cutoff of 540 eV", "doubts": ["Some of these results are doubtful; see the notes after them."], "whole_molecule": {"held_by": "bonding of its Hf to an inhibitor's O and hydrogen bonding of its Cl to an inhibitor's H", "shortest_distances_Å": {"its Cl to an inhibitor's H": 2.11, "its Hf to an inhibitor's O": 2.06}, "height_of_its_Hf_above_the_undisturbed_layer's_highest_heavy_atom_Å": -3.4, "bader_charge_of_the_bound_molecule_e": -0.12, "binding_energy_eV": {"r²SCAN+rVV10": -2.01, "rev-vdW-DF2": -1.62, "optB88-vdW": -1.96, "HSE06-D3(BJ)": -2.02, "ωB97M-V": -2.24, "spread": "0.62 eV (31%)"}, "vibrations": "estimated", "desorption": {"log10_prefactor_per_second_at_250_C": 17.2, "log10_rate_constant_per_second": {"r²SCAN+rVV10": [-6.1, -1.7, 1.4], "rev-vdW-DF2": [-1.5, 2.1, 4.5], "optB88-vdW": [-5.5, -1.2, 1.8], "HSE06-D3(BJ)": [-6.2, -1.7, 1.3], "ωB97M-V": [-8.8, -3.8, -0.5], "spread": [7.3, 5.9, 5.0]}}}, "other_reactions": [{"equation": "O–H* + HfCl₄ → O–HfCl₃* + HCl", "doubts": ["Some of these results are doubtful; see the notes after them."], "r²SCAN+rVV10": {"reaction_energy_with_the_by_product_in_the_gas_eV": -0.07}, "notes_on_the_results": {"doubts": ["Its saddle wasn't followed down to the reactants and the products.", "In DFT its products didn't keep the equation's bonds while they lay together on the surface, so only their energy apart is given.", "Other bonds changed too, or an inhibitor was pushed up, and the energies include that."]}}], "notes_on_the_results": {"doubts": ["A proton of the surface has already moved in the bound state, from which no path was searched, so a barrier from it is an upper limit, and a rate that waits on it a lower one.", "Other bonds changed too, or an inhibitor was pushed up, and the energies include that."]}}}, "precursor_on_a_layer_with_one_molecule_missing": {"H-terminated Si": {"note": "These take the layer as given, though r²SCAN+rVV10 doesn't show it to stay at 150 or 250 or 350 °C.", "not_searched": ["The clean face's reaction Si–H* + HfCl₄ → Si–HfCl₃* + HCl wasn't searched here."], "whole_molecule": {"held_by": "bonding of its Hf to an inhibitor's O", "shortest_distances_Å": {"its Hf to an inhibitor's O": 2.2}, "height_of_its_Hf_above_the_undisturbed_layer's_highest_heavy_atom_Å": -2.1, "binding_energy_eV": {"r²SCAN+rVV10": -1.07, "rev-vdW-DF2": -0.81, "optB88-vdW": -1.16, "HSE06-D3(BJ)": -1.14, "ωB97M-V": -1.42, "spread": "0.61 eV (57%)"}, "vibrations": "estimated", "desorption": {"log10_prefactor_per_second_at_250_C": 17.4, "log10_rate_constant_per_second": {"r²SCAN+rVV10": [5.7, 7.9, 9.4], "rev-vdW-DF2": [8.9, 10.5, 11.6], "optB88-vdW": [4.7, 7.1, 8.7], "HSE06-D3(BJ)": [5.0, 7.4, 9.0], "ωB97M-V": [1.6, 4.6, 6.7], "spread": [7.3, 5.9, 4.9]}}}, "other_reactions": [{"equation": "Si–H* + HfCl₄ → Si–Cl* + HfHCl₃", "r²SCAN+rVV10": {"reaction_energy_with_the_by_product_in_the_gas_eV": 1.27}}]}, "SiO₂": {"cell": "1.45 nm², with 165 atoms in the slab and its layer, 1×1 k-points and a cutoff of 540 eV", "whole_molecule": {"held_by": "bonding of its Hf to an inhibitor's O, hydrogen bonding of its Cl to an inhibitor's H and hydrogen bonding of its Cl to the face's H", "shortest_distances_Å": {"its Cl to an inhibitor's H": 2.13, "its Hf to an inhibitor's O": 2.1}, "height_of_its_Hf_above_the_undisturbed_layer's_highest_heavy_atom_Å": -3.0, "bader_charge_of_the_bound_molecule_e": -0.1, "binding_energy_eV": {"r²SCAN+rVV10": -2.31, "rev-vdW-DF2": -1.99, "optB88-vdW": -2.47, "HSE06-D3(BJ)": -2.4, "ωB97M-V": -2.63, "spread": "0.64 eV (28%)"}, "vibrations": "estimated", "desorption": {"log10_prefactor_per_second_at_250_C": 18.0, "log10_rate_constant_per_second": {"r²SCAN+rVV10": [-9.6, -4.3, -0.8], "rev-vdW-DF2": [-5.8, -1.3, 1.8], "optB88-vdW": [-11.6, -5.9, -2.1], "HSE06-D3(BJ)": [-10.7, -5.2, -1.5], "ωB97M-V": [-13.4, -7.4, -3.3], "spread": [7.6, 6.1, 5.1]}}}, "other_reactions": [{"equation": "O–H* + HfCl₄ → O–HfCl₃* + HCl", "r²SCAN+rVV10": {"reaction_energy_with_the_by_product_in_the_gas_eV": -0.95}}]}}, "comparison": {"about": "These are calculated steps on ideal slabs, and no forecast of whether or where a film grows, even where the methods agree. A rule that we built on such steps called 22 of 50 published cases of selective deposition rightly (44%), where always saying “no selectivity” gets 25. What follows comes from the same states as the rates above. The precursor's uptake is how often an empty site gains it for at least a second. Where the bound molecule stays that long, every collision is assumed to count, less any that a calculated saddle before that state turns back. Otherwise it's the collisions times the chance of its likeliest reaction that leaves its central atom there. It has a range where a product can fall back or carry that atom off, or where the whole molecule, if it ignored its neighbours, would fill most sites but leaves within a second, as the further step that uses that state up takes a second or no time. Where r²SCAN+rVV10 has a by-product leave within that second, its calculated exit is the further step, and gives no range. By our own criterion the inhibitor stays where a lone molecule takes the layer's form within 100 s at 100 Pa, and then can't return to the gas within a second. A form that loses an H to a metal, or an acidic one to a bare metallic nitride's N or a metal's adsorbed O (whose hop to the metal is assumed), stays instead unless it's over 0.2 eV uphill in free energy, with that H adsorbed or gone as H₂ at 0.1 Pa, and always where we lack the H's energy. The layer is then taken to be complete, unless heat removes one of its molecules, or takes one over the top of a scission on a metal (other than a β hydrogen's), within a second, which may only thin it, and the precursor then has no rate. Nor has it where a form that wouldn't last crosses such a top, or loses one of two fragments other than H, sooner than it returns to the gas. Otherwise, where no form stays the surface is taken to be clean, though a few molecules may still break there, and where only another form does, whose layer wasn't calculated, the precursor has no rate. A layer is full by our own cut-off on what a further molecule gains, and a missing molecule's site is as it was before the inhibitor came. Further bonds, cross-links and reactions of a molecule's leftover ligands are left out, and only a few sorts of loss were searched. A form that has given off a by-product is assumed not to return, though on a hydroxylated oxide it might, by taking a neighbouring OH's proton.", "the_inhibitor's_fate": {"H-terminated Si": {"note": "These leave out its decomposition, which has no calculated rate.", "r²SCAN+rVV10": ["reacts too slowly to stay", "reacts too slowly to stay", "reacts too slowly to stay"], "rev-vdW-DF2": ["reacts too slowly to stay", "reacts too slowly to stay", "reacts too slowly to stay"], "optB88-vdW": ["stays", "stays", "stays"], "HSE06-D3(BJ)": ["reacts too slowly to stay", "reacts too slowly to stay", "reacts too slowly to stay"], "ωB97M-V": ["reacts too slowly to stay", "reacts too slowly to stay", "reacts too slowly to stay"]}, "SiO₂": {"r²SCAN+rVV10": ["stays", "stays", "stays"], "rev-vdW-DF2": ["stays", "stays", "stays"], "optB88-vdW": ["stays", "stays", "stays"], "HSE06-D3(BJ)": ["stays", "stays", "stays"], "ωB97M-V": ["stays", "stays", "stays"]}}, "log10_of_the_precursor's_uptake_on_H-terminated Si_over_that_on_SiO₂": {"without the inhibitor": {"r²SCAN+rVV10": ["-20.1 to -13.7", "-17.1 to -11.9", "-15.0 to -10.7"], "rev-vdW-DF2": ["-19.7 to -13.4", "-16.4 to -11.3", "-13.8 to -9.5"], "optB88-vdW": ["-18.9 to -12.3", "-16.1 to -10.8", "-14.2 to -9.7"], "HSE06-D3(BJ)": ["-16.5 to -10.7", "-14.2 to -9.5", "-12.5 to -8.6"], "ωB97M-V": ["-20.3 to -13.4", "-17.3 to -11.7", "-15.1 to -10.5"], "spread": [3.8, 3.1, 2.6]}}, "at_250_C": {"the inhibitor": "By r²SCAN+rVV10, on H-terminated Si the inhibitor reacts too slowly to stay, and on SiO₂ it stays. On H-terminated Si the inhibitor would react in about 10^2.8 s, so a longer dose or a slightly lower barrier would leave some of it. By optB88-vdW, on H-terminated Si it stays.", "without the inhibitor": "By r²SCAN+rVV10, on H-terminated Si the precursor is taken up by reacting (Si–H* + HfCl₄ → Si–HfCl₃* + HCl), at under 10^-10 s⁻¹, or at about 10^-8 s⁻¹ if the product of another path (Si–H* + HfCl₄ → Si–Cl* + HfHCl₃), which can fall back or desorb, is used up at once. On SiO₂ the precursor is taken up by reacting (O–H* + HfCl₄ → O–HfCl₃* + HCl), at about 10^4 s⁻¹. Its calculated uptake is at least tenfold faster on SiO₂ by all 5 methods."}}, "run_times": {"about": "Measured hours of all the calculations that this pair draws on, most of which other records share. A card is a GPU.", "programs": ["dft", "dft", "PET-MAD-S 1.6.0", "dft-python", "simple-dftd3 1.7"], "r²SCAN+rVV10": {"core_hours": 862.53}, "rev-vdW-DF2": {"core_hours": 40.89}, "optB88-vdW": {"core_hours": 56.77}, "HSE06-D3(BJ)": {"core_hours": 150.59, "card_hours": 0.29}, "ωB97M-V": {"core_hours": 454.08, "card_hours": 0.68}, "searches, and other runs": {"core_hours": 868.36, "card_hours": 0.33}}}